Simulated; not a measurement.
{"formula": "HgZnS2", "space_group": "Pmc2_1", "property": "Bader charges", "method": {"name": "r²SCAN, with Bader's analysis of the density", "program": "our DFT code", "known_error": "In our tests on over 100 crystals, our DFT code's and VASP's mean charges of an element differed by 0.01 e in the median, and by about 0.3 e at most, in perchlorates, where our DFT code's match a calculation with all the electrons."}, "notes": ["A Bader charge is not an oxidation state: in a salt it's usually smaller, and in an alloy it also counts how the atoms share the space.", "Our own script averages the atoms' charges, and gives any maximum of the density on a bond between two like atoms of a non-metal or metalloid to those atoms.", "The values leave out spin–orbit coupling."], "caution": "The crystal's structure or ground state is in some doubt; see the notes after the results.", "structure": {"cell": {"a": 3.951, "b": 6.954, "c": 6.565}, "sites": [["Hg", "2a", 0, 0.1729, 0], ["Zn", "2b", 0.5, 0.3378, 0.4914], ["S", "2a", 0, 0.1808, 0.3885], ["S", "2b", 0.5, 0.3565, 0.847]], "relaxed_in": "r²SCAN", "starting_structure": "a calculated one from the Alexandria database"}, "values": {"mean_charges_e": {"Hg": 0.6, "Zn": 0.97, "S": -0.79}, "mean_basin_volumes_Å3": {"Hg": 24.4, "Zn": 13.4, "S": 26.2}}, "ground_state": {"method": "r²SCAN", "program": "our DFT code", "energy_above_hull_meV_per_atom": 29, "magnetic_order": "none"}, "notes_on_the_results": {"notes": ["The remaining notes are on the crystal's structure and ground state.", "Without spin–orbit coupling, a narrow gap in r²SCAN of a compound of Sb, Te, Hg or Tl can be too wide as well as too narrow."]}, "run_times": {"this_property": ["Our DFT code, r²SCAN single point with Bader charges (8 atoms, 224 k-points): 21 s on 4 vCPUs (AMD EPYC)."]}}